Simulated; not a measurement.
{"formula": "Cs2U2O7", "space_group": "C2/m", "property": "Seebeck coefficient against doping and temperature", "of": {"carriers": "holes"}, "method": {"name": "Boltzmann equation at a constant relaxation time, on HSE06's bands with spin–orbit coupling, as our own script fitted them to its levels and r²SCAN's", "program": "The DFT code and BoltzTraP2 26.3.1", "known_error": "In our only tests with gaps over 1 eV in r²SCAN, on three oxides and TiCoSb, whose gaps reach 2.2 eV, it fell short of all 14 measured coefficients, typically by a third."}, "notes": ["BoltzTraP2 interpolated the bands from 81 k-points that symmetry leaves distinct, and misses further points near the edges by about 2 meV.", "Each mass is that of one parabolic band with as many holes and the same conductivity or Seebeck coefficient.", "While one sign of carrier conducts, the coefficient depends on how the relaxation time changes with energy, and not on its length. The second set of values has scattering in proportion to the density of states, which in doped crystals missed measurements by more, nearly always falling short, and sometimes had the wrong sign.", "The highest power factor is sought among the dopings of 10¹⁷ to 10²¹ per cm³ that give the coefficient the carriers' own sign, and leave the Fermi level within 0.5 eV of the gap.", "Doping only moves the Fermi level in the static crystal's bands, which is crude at 10²¹ per cm³. Phonon drag and polarons are left out, and whether the crystal can be so doped or so heated isn't calculated.", "The remaining notes are on the crystal's structure and ground state.", "Where empty 5f levels set the gap, that in r²SCAN can be far narrower than a hybrid functional's, and we haven't tested it against measurement.", "With spin–orbit coupling a gap in r²SCAN is usually too narrow, so it needn't be nearer the real one than the gap without."], "caution": "Some of these results are doubtful; see the notes after them.", "values": {"net_doping_per_cm3": [1e+18, 1e+19, 1e+20, 1e+21], "seebeck_coefficient_microvolt_per_K": {"300 K": [607, 409, 217, 55], "600 K": [680, 482, 284, 96], "900 K": [718, 520, 322, 130]}, "seebeck_coefficient_with_scattering_by_density_of_states_microvolt_per_K": {"300 K": [550, 354, 172, 36], "600 K": [640, 442, 248, 67], "900 K": [682, 484, 287, 95]}, "seebeck_coefficient_by_axis_microvolt_per_K": {"best conducting": {"300 K": [606, 409, 216, 51], "600 K": [678, 480, 283, 98], "900 K": [719, 520, 323, 132]}, "second": {"300 K": [614, 417, 226, 62], "600 K": [686, 487, 290, 93], "900 K": [720, 521, 323, 126]}, "third": {"300 K": [565, 367, 175, 45], "600 K": [647, 449, 254, 88], "900 K": [697, 499, 302, 121]}}, "conductivity_over_relaxation_time_1e18_per_ohm_m_s": {"300 K": [0.014, 0.14, 1.4, 11], "600 K": [0.012, 0.12, 1.2, 9.5], "900 K": [0.0098, 0.098, 0.97, 8.1]}, "conductivity_over_relaxation_time_by_axis_1e18_per_ohm_m_s": {"best conducting": {"300 K": [0.026, 0.26, 2.5, 19], "600 K": [0.022, 0.21, 2.1, 17], "900 K": [0.018, 0.18, 1.8, 15]}, "second": {"300 K": [0.014, 0.14, 1.4, 13], "600 K": [0.013, 0.13, 1.2, 11], "900 K": [0.011, 0.11, 1.0, 8.8]}, "third": {"300 K": [0.0023, 0.023, 0.2, 0.95], "600 K": [0.0014, 0.014, 0.13, 0.87], "900 K": [0.001, 0.01, 0.1, 0.76]}}, "fermi_level_below_the_valence_band_top_eV": {"300 K": [-0.12, -0.06, 0.01, 0.13], "600 K": [-0.29, -0.17, -0.05, 0.12], "900 K": [-0.49, -0.31, -0.13, 0.09]}, "conductivity_mass_in_electron_masses": {"300 K": [2.0, 2.0, 2.1, 2.6], "600 K": [2.4, 2.4, 2.4, 3.0], "900 K": [2.9, 2.9, 2.9, 3.5]}, "seebeck_mass_in_electron_masses": {"300 K": [2.4, 2.4, 2.4, 1.9], "600 K": [2.1, 2.1, 2.1, 1.7], "900 K": [1.9, 1.9, 1.9, 1.7]}, "highest_power_factor_over_relaxation_time_1e10_W_per_m_K2_s": {"300 K": 7.2, "600 K": 12, "900 K": 15}, "doping_at_that_power_factor_per_cm3": {"300 K": 2e+20, "600 K": 4e+20, "900 K": 5e+20}, "seebeck_coefficient_at_that_power_factor_microvolt_per_K": {"300 K": 158, "600 K": 178, "900 K": 182}, "gap_of_these_bands_eV": 2.96}, "structure": {"cell": {"a": 14.574, "b": 4.338, "c": 7.552, "beta": 113.6}, "sites": [["Cs", "4i", 0.3977, 0, 0.5846], ["U", "4i", 0.1473, 0, 0.9917], ["O", "2a", 0, 0, 0], ["O", "4i", 0.089, 0, 0.7241], ["O", "4i", 0.1997, 0, 0.2591], ["O", "4i", 0.3094, 0, 0.0044]], "relaxed_in": "r²SCAN", "starting_structure": "a calculated one from the Materials Project"}, "ground_state": {"method": "r²SCAN", "program": "dft", "energy_above_hull_meV_per_atom": 7, "magnetic_order": "none"}, "notes_on_the_results": {"notes": ["The bands are r²SCAN's, corrected by a fit to HSE06's own levels at 75 k-points. Near the edges the fit misses a point that is left out of it by about 8 meV, on average.", "The bands have a gap of 2.96 eV, against a gap of 1.40 eV in r²SCAN with spin–orbit coupling. HSE06 places f bands only roughly, so these results would be unreliable if the narrow f bands of U lay near a band edge, which this calculation doesn't tell.", "Within 0.3 eV of their top, the valence bands have maxima at Γ (one valley). Near the conduction band's bottom the fit misses one of HSE06's own levels by 67 meV.", "The values without an axis are for grains of all orientations side by side. In so low a symmetry the axes are the conductivity's principal ones, which are found anew at each doping and temperature. It can conduct under 5% as well along the third as it does at best, so the coefficient there is of little use.", "The remaining notes are on the crystal's structure and ground state.", "The crystal lies 7 meV per atom above another structure of this formula, one built by analogy with a form of Ba₂U₂O₇, in space group Imma."]}, "run_times": {"this_property": ["r²SCAN+SOC single point with band energies, 4 runs (11 atoms, 48 k-points): from 8 s (bands at 7 k-points) to 20 s (bands at 58 k-points) on 16 vCPUs (AMD EPYC), summing to 56 s.", "Gaussian-process model of a hybrid's correction to the bands, 4 runs: 1 to 2 s each on 4 vCPUs (Intel Xeon), summing to 5 s.", "HSE06+SOC single point with band energies, 3 runs (11 atoms, 16 k-points, light settings): from 9.0 min (bands at 20 k-points) to 12 min (bands at 28 k-points) on 16 vCPUs (AMD EPYC), summing to 33 min.", "BoltzTraP2, band interpolation and Boltzmann transport (11 atoms, 9 bands, 81 irreducible k-points): 4 s on 4 vCPUs (Intel Xeon).", "BoltzTraP2, band interpolation and search for valleys (11 atoms, 9 bands, 81 irreducible k-points): 3 s on 4 vCPUs (Intel Xeon).", "Together these used 9.2 vCPU-hours."]}}